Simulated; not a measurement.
{"material": "amorphous SiO₂/largely crystalline HfO₂ with an oxide layer of 75% Zr and 25% Ga", "family": "dipole layers between amorphous silica and largely crystalline hafnia", "design": {"dopant": "Ga", "codopant": "Zr", "share": 75}, "added_cations_1e14_per_cm2": {"Ga": 1.81, "Zr": 5.44}, "method": "Learned potentials made this structure. NEP89 quenched the two films, and PET-MAD relaxed them, and then, with every mass set to 25 u, melted the middle of the stack at 5000 K, held it at 3200 K for 4.5 ps, cooled it to 1400 K in 9 ps and then to 100 K, and relaxed it. r²SCAN at 500 eV (PAW, Γ point, dipole correction) then relaxed it for up to 12 steps, towards 0.12 eV/Å. Atoms tagged 0 stayed where the potentials put them, and those tagged 2 moved as one body. The undoped stacks' and crystalline oxides' values were calculated beforehand in the DFT code, with the same PAW files. A threshold shift is the vacuum step of a blank, which is the same stack with a layer of HfO₂, less this stack's.", "check_against_measurements": "This method missed its check: for six elements, differences between mean shifts were 0.32 V off, where 0.25 was allowed and predicting no change gives 0.44. That supports a large change's direction, and not its size. The other quantities are unchecked. No measured shift was compared for Ga. No measured shift was compared for Zr.", "limits": "There is no silicon channel, gate metal or fixed charge, and the layer was put at the interface by hand. The potentials have no explicit long-range electrostatics. PET-MAD's energies favour large dipoles more than r²SCAN's do, so it probably exaggerates differences between layers. The slab's free faces can set its gap. The melt's height is fixed by an assumed volume for each oxide, which the added thickness mostly repeats.", "note": "This is one small glass. Its step scatters from glass to glass by 0.6 to 1.2 V, depending on the layer, so only the mean of many is a prediction. A state's shares are as the DFT code divides it among the atoms, and another division would give other shares.", "zero_of_the_shifts": "The blank only adds HfO₂ to HfO₂, which should shift nothing, yet its vacuum step lies 0.26 ± 0.05 V from that of the stack with no layer, for an unknown cause. So the zero of these shifts is unsure by about that much, and those from the blank were mostly more negative than the measured ones. This layer's mean shift is negative from the blank and positive from the stack with no layer, so the calculation doesn't show which way it moves a threshold.", "threshold_shift_of_all_cells_V": {"mean": -0.152, "standard_error": 0.068, "cells": 128, "mean_from_the_stack_with_no_layer": 0.113}, "r2SCAN": {"vacuum_step_hafnia_less_silica_eV": -1.759, "slab_gap_eV": 4.36, "highest_filled_state_shares": {"O": 0.94, "Si": 0.01, "Hf": 0.03, "Zr": 0.03, "Ga": 0.0}, "lowest_empty_state_shares": {"O": 0.41, "Si": 0.0, "Hf": 0.48, "Zr": 0.11, "Ga": 0.0}, "threshold_shift_V": -0.185, "largest_force_left_eV_per_angstrom": 0.106, "dopants": {"Ga": {"effective_coordination_number": 3.91, "oxygen_bond_angstrom": 1.836, "share_of_its_oxygens_on_Si": 0.43, "share_of_its_oxygens_on_Hf": 0.43}, "Zr": {"effective_coordination_number": 4.44, "oxygen_bond_angstrom": 2.013, "share_of_its_oxygens_on_Si": 0.24, "share_of_its_oxygens_on_Hf": 0.56}}, "Si_O_Si_bridges": 44, "oxygens_on_one_Si": 8, "O_O_bonds": 0}, "structure_from_the_learned_potentials": {"cell_angstrom": [10.5, 10.5, 29.0], "elements": "O O O O O Si Si O Si Si Si Si O O O O O O Si O O O Si O Si Si O Si Si O O O O O O Si O O O O Si O O O O Si Si Si O O O Si Si Si O O O O O O O Si O O O Si O O Si Si O O Hf Hf O Hf Hf O Hf O O O O O Hf O O O O Hf O O Hf Hf Hf Hf Hf O Hf O O Hf Hf O O O O O O O O Hf O O Hf O Hf O O O O O Hf O O Hf O O O O O Hf O O O O Hf O Hf O O O Hf O O O O Zr O Zr Zr O O Ga O Zr O O O O O Zr O Zr O Ga O", "tags": "11100010101011010011110001001100010111001110101101010011110111000111000021212112221112111112212111112221211122222222222121111112212221112112122211111111111111111111111", "positions_angstrom": [[7.575, 0.736, 9.739], [1.174, 7.873, 9.612], [9.788, 9.226, 13.094], [3.056, 2.138, 5.222], [9.836, 2.84, 7.514], [6.588, 8.017, 8.471], [8.827, 5.31, 11.96], [6.633, 6.939, 7.267], [2.742, 8.227, 9.264], [5.746, 5.693, 6.779], [6.25, 3.544, 11.263], [9.728, 3.36, 5.96], [9.393, 9.526, 10.401], [1.93, 9.26, 16.774], [7.892, 8.933, 8.316], [1.94, 4.246, 16.554], [4.562, 0.267, 6.389], [6.863, 2.815, 7.454], [5.246, 8.634, 10.981], [0.867, 3.31, 11.446], [6.68, 2.099, 11.872], [6.282, 7.718, 10.044], [1.737, 2.535, 6.055], [1.404, 1.349, 7.131], [3.181, 6.99, 6.634], [0.683, 6.314, 9.916], [0.522, 5.616, 8.463], [4.098, 9.515, 7.255], [9.262, 10.123, 11.925], [3.602, 1.82, 14.238], [2.936, 9.624, 8.407], [5.341, 8.984, 8.145], [10.031, 4.957, 6.085], [10.007, 1.071, 11.863], [1.696, 6.51, 6.233], [0.819, 1.721, 11.155], [3.699, 8.296, 10.573], [3.79, 6.254, 12.734], [3.284, 7.019, 8.269], [5.412, 4.876, 8.14], [4.757, 5.078, 13.338], [0.719, 1.54, 9.572], [7.651, 10.318, 12.231], [1.871, 3.975, 6.824], [4.979, 4.074, 12.075], [6.883, 3.196, 5.86], [2.229, 6.237, 12.4], [0.556, 3.804, 12.956], [3.531, 8.483, 6.133], [1.351, 5.162, 13.286], [0.426, 2.668, 5.099], [2.208, 1.403, 13.604], [5.512, 3.273, 8.254], [0.095, 1.511, 8.087], [9.823, 5.976, 10.793], [8.77, 6.502, 13.097], [1.935, 5.841, 10.85], [1.588, 7.652, 12.889], [6.562, 4.777, 5.73], [2.136, 1.208, 11.968], [5.431, 10.283, 10.837], [8.593, 10.126, 9.115], [9.449, 0.382, 7.989], [4.343, 6.039, 6.054], [8.344, 2.953, 5.252], [6.755, 0.662, 11.14], [5.682, 3.032, 9.819], [7.497, 4.633, 11.273], [0.892, 5.282, 6.925], [4.426, 1.811, 6.012], [4.299, 2.592, 7.436], [5.72, 2.302, 5.164], [7.382, 1.745, 23.471], [0.382, 2.54, 19.829], [2.129, 0.601, 23.89], [0.411, 7.91, 19.756], [3.881, 1.751, 23.47], [5.663, 9.362, 20.313], [0.556, 2.722, 16.511], [2.126, 5.855, 23.898], [0.378, 3.004, 21.891], [9.129, 8.294, 23.839], [5.542, 6.88, 19.955], [0.483, 6.379, 18.14], [3.971, 2.685, 19.728], [5.634, 0.601, 23.893], [0.482, 7.63, 15.144], [1.063, 2.642, 14.029], [10.055, 8.753, 17.941], [7.401, 2.754, 19.792], [0.248, 1.115, 18.034], [0.376, 5.53, 22.083], [3.877, 7.005, 23.468], [2.41, 0.204, 18.069], [9.13, 9.662, 22.361], [5.607, 5.428, 18.429], [7.359, 7.897, 19.82], [5.653, 4.105, 20.189], [9.048, 5.312, 18.569], [4.244, 8.986, 14.902], [9.127, 5.853, 23.901], [0.378, 1.748, 23.471], [5.63, 9.666, 22.365], [5.72, 1.555, 20.057], [5.629, 5.857, 23.897], [1.966, 9.377, 19.938], [7.308, 9.286, 18.323], [2.191, 1.586, 19.729], [7.381, 0.28, 22.073], [5.628, 3.043, 23.845], [9.13, 3.039, 23.853], [2.128, 9.668, 22.361], [2.126, 8.296, 23.834], [0.378, 8.256, 21.881], [7.38, 7.002, 23.47], [0.378, 0.283, 22.075], [9.128, 4.412, 22.378], [7.388, 3.002, 21.892], [5.625, 8.297, 23.84], [4.06, 9.355, 18.314], [3.88, 8.257, 21.882], [2.128, 4.08, 20.117], [2.219, 5.232, 18.417], [3.77, 6.488, 18.211], [4.19, 1.338, 18.073], [5.677, 0.028, 18.695], [2.08, 6.79, 20.026], [7.384, 8.252, 21.883], [3.878, 5.529, 22.085], [0.098, 3.747, 18.237], [3.882, 0.283, 22.077], [5.629, 4.417, 22.375], [2.131, 3.042, 23.845], [9.211, 2.588, 15.779], [9.101, 4.085, 20.266], [9.042, 5.918, 16.456], [0.377, 7.004, 23.467], [9.17, 9.37, 20.257], [3.777, 7.931, 19.735], [9.128, 0.596, 23.891], [7.398, 6.482, 18.406], [7.381, 5.529, 22.084], [2.126, 4.415, 22.374], [3.881, 3.005, 21.888], [6.794, 0.464, 15.081], [3.988, 3.954, 18.144], [9.468, 4.1, 12.887], [2.272, 8.862, 14.914], [6.236, 5.54, 13.748], [7.261, 6.167, 15.328], [9.058, 10.457, 18.575], [5.812, 5.762, 16.492], [7.392, 1.263, 18.025], [10.262, 7.546, 13.434], [3.892, 4.481, 14.541], [3.753, 3.079, 15.897], [7.244, 8.095, 15.189], [9.097, 1.529, 19.982], [7.448, 3.97, 18.199], [1.63, 0.03, 14.197], [5.626, 8.374, 12.503], [6.059, 9.291, 14.227], [5.733, 3.042, 16.009], [7.335, 2.012, 16.1], [9.196, 6.796, 20.026], [10.205, 7.359, 16.717], [2.216, 1.624, 16.516]]}, "structure_after_r2SCAN": {"cell_angstrom": [10.5, 10.5, 29.0], "elements": "O O O O O Si Si O Si Si Si Si O O O O O O Si O O O Si O Si Si O Si Si O O O O O O Si O O O O Si O O O O Si Si Si O O O Si Si Si O O O O O O O Si O O O Si O O Si Si O O Hf Hf O Hf Hf O Hf O O O O O Hf O O O O Hf O O Hf Hf Hf Hf Hf O Hf O O Hf Hf O O O O O O O O Hf O O Hf O Hf O O O O O Hf O O Hf O O O O O Hf O O O O Hf O Hf O O O Hf O O O O Zr O Zr Zr O O Ga O Zr O O O O O Zr O Zr O Ga O", "tags": "11100010101011010011110001001100010111001110101101010011110111000111000021212112221112111112212111112221211122222222222121111112212221112112122211111111111111111111111", "positions_angstrom": [[7.585, 0.711, 9.766], [1.202, 7.819, 9.674], [9.746, 9.075, 13.061], [3.056, 2.138, 5.222], [9.836, 2.84, 7.514], [6.588, 8.017, 8.471], [8.849, 5.158, 11.949], [6.633, 6.939, 7.267], [2.748, 8.218, 9.27], [5.746, 5.693, 6.779], [6.232, 3.467, 11.249], [9.728, 3.36, 5.96], [9.394, 9.472, 10.383], [1.873, 8.826, 16.707], [7.892, 8.933, 8.316], [1.882, 3.816, 16.488], [4.562, 0.267, 6.389], [6.863, 2.815, 7.454], [5.251, 8.581, 10.984], [0.97, 3.138, 11.472], [6.629, 2.031, 11.891], [6.287, 7.687, 10.036], [1.737, 2.535, 6.055], [1.404, 1.349, 7.131], [3.181, 6.99, 6.634], [0.713, 6.252, 9.936], [0.522, 5.616, 8.463], [4.098, 9.515, 7.255], [9.248, 10.026, 11.92], [3.586, 1.504, 14.168], [2.936, 9.624, 8.407], [5.341, 8.984, 8.145], [10.031, 4.957, 6.085], [10.008, 0.968, 11.879], [1.696, 6.51, 6.233], [0.834, 1.564, 11.148], [3.705, 8.258, 10.577], [3.738, 6.134, 12.846], [3.284, 7.019, 8.269], [5.412, 4.876, 8.14], [4.71, 4.908, 13.34], [0.711, 1.47, 9.567], [7.651, 10.252, 12.231], [1.871, 3.975, 6.824], [4.934, 4.022, 11.997], [6.883, 3.196, 5.86], [2.198, 6.063, 12.416], [0.588, 3.604, 12.966], [3.531, 8.483, 6.133], [1.378, 4.958, 13.309], [0.426, 2.668, 5.099], [2.173, 1.109, 13.559], [5.512, 3.273, 8.254], [0.095, 1.511, 8.087], [9.856, 5.874, 10.816], [8.723, 6.318, 13.096], [1.952, 5.708, 10.851], [1.513, 7.472, 12.856], [6.562, 4.777, 5.73], [2.117, 0.935, 11.926], [5.435, 10.223, 10.84], [8.6, 10.116, 9.114], [9.449, 0.382, 7.989], [4.343, 6.039, 6.054], [8.344, 2.953, 5.252], [6.752, 0.602, 11.156], [5.688, 2.973, 9.801], [7.512, 4.511, 11.26], [0.892, 5.282, 6.925], [4.426, 1.811, 6.012], [4.299, 2.592, 7.436], [5.72, 2.302, 5.164], [7.327, 1.136, 23.442], [0.346, 1.974, 19.799], [2.074, -0.008, 23.861], [0.36, 7.366, 19.732], [3.827, 1.142, 23.441], [5.608, 8.773, 20.281], [0.551, 2.259, 16.476], [2.072, 5.246, 23.869], [0.324, 2.396, 21.862], [9.074, 7.685, 23.81], [5.451, 6.318, 19.904], [0.44, 5.87, 18.077], [3.939, 2.122, 19.704], [5.579, -0.008, 23.864], [0.396, 7.339, 15.096], [1.064, 2.383, 14.007], [10.043, 8.25, 17.932], [7.365, 2.185, 19.755], [0.207, 0.607, 18.003], [0.322, 4.921, 22.054], [3.822, 6.396, 23.439], [2.388, -0.278, 18.016], [9.075, 9.053, 22.332], [5.477, 4.914, 18.37], [7.304, 7.313, 19.798], [5.636, 3.53, 20.114], [9.026, 4.766, 18.522], [4.193, 8.776, 14.922], [9.072, 5.244, 23.872], [0.324, 1.138, 23.442], [5.576, 9.057, 22.336], [5.685, 0.974, 20.064], [5.574, 5.248, 23.868], [1.926, 8.8, 19.951], [7.272, 8.704, 18.314], [2.155, 1.022, 19.706], [7.327, -0.33, 22.044], [5.574, 2.434, 23.816], [9.075, 2.43, 23.824], [2.074, 9.059, 22.332], [2.071, 7.687, 23.805], [0.324, 7.647, 21.852], [7.325, 6.393, 23.441], [0.324, -0.326, 22.046], [9.074, 3.803, 22.349], [7.334, 2.393, 21.863], [5.571, 7.688, 23.811], [3.997, 8.823, 18.296], [3.825, 7.648, 21.853], [2.075, 3.501, 20.124], [2.132, 4.682, 18.431], [3.668, 5.963, 18.178], [4.181, 0.802, 18.082], [5.638, -0.536, 18.685], [2.007, 6.208, 20.005], [7.329, 7.642, 21.854], [3.823, 4.92, 22.056], [0.141, 3.25, 18.237], [3.828, -0.326, 22.048], [5.574, 3.808, 22.346], [2.076, 2.433, 23.816], [9.195, 2.204, 15.797], [9.038, 3.519, 20.22], [8.958, 5.535, 16.428], [0.323, 6.395, 23.438], [9.116, 8.796, 20.232], [3.696, 7.39, 19.7], [9.073, -0.013, 23.862], [7.33, 5.822, 18.477], [7.326, 4.92, 22.055], [2.072, 3.806, 22.345], [3.826, 2.396, 21.859], [6.723, 0.252, 15.199], [3.885, 3.432, 18.133], [9.51, 3.933, 12.842], [2.232, 8.556, 14.836], [6.191, 5.349, 13.761], [7.194, 5.949, 15.35], [9.014, 9.914, 18.557], [5.75, 5.486, 16.499], [7.346, 0.706, 18.046], [10.178, 7.391, 13.401], [3.88, 4.184, 14.492], [3.702, 2.74, 15.812], [7.176, 7.876, 15.211], [9.065, 0.956, 19.974], [7.512, 3.318, 18.07], [1.576, -0.24, 14.184], [5.61, 8.283, 12.503], [6.009, 9.124, 14.275], [5.648, 2.76, 16.093], [7.305, 1.783, 16.258], [9.173, 6.228, 19.983], [10.211, 6.897, 16.669], [2.232, 1.191, 16.512]]}, "run_times": ["melt and quench of 2 cells with the learned potential PET-MAD, 64 runs (167 atoms): 3,161 to 8,061 s each on 4 vCPUs (AMD EPYC).", "r²SCAN relaxation, 128 runs (167 atoms): 102 to 1,540 s each on 16 vCPUs (AMD EPYC, Intel Xeon).", "HSE06 single point, 4 runs (167 atoms): 429 to 644 s each on 16 vCPUs (AMD EPYC)."]}